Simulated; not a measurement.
{"title": "HCl breaking the Si–Ge dimer bond of (*GeCl)(*Si)₂SiCl, on Si₀.₅Ge₀.₅(100)-(2×1), with one Cl on each dimer atom, at site 6", "sort": "cleavage of a dimer bond", "process": "chemical etching, by neutral molecules or atoms in a vacuum, with no ions, light or solvent", "equation": "(*GeCl)(*Si)₂SiCl + HCl(g) → (*Si)₂SiCl₂ + *GeHCl", "notation": "A star marks an atom that is bound to the rest of the solid, a dot a dangling bond, and (g) one molecule or atom in the gas.", "surface": "Si₀.₅Ge₀.₅(100)-(2×1), with one Cl on each dimer atom.", "molecules": ["HCl, hydrogen chloride"], "series": [{"series": "A molecule breaks one of a surface atom's bonds (the proton's relay: none; the surface: Si₀.₅Ge₀.₅(100)-(2×1), with one Cl on each dimer atom; the site: 6; the bond: to *GeCl (a dimer bond); the atom's end groups: Cl; the atom's bonds to the solid: 3)", "what_changes": "the etchant", "here": "HCl"}, {"series": "A molecule breaks one of a surface atom's bonds (the etchant: HCl; the proton's relay: none; the surface: Si₀.₅Ge₀.₅(100)-(2×1), with one Cl on each dimer atom; the site: 6; the atom's end groups: Cl; the atom's bonds to the solid: 3; the kind of bond: one to the solid)", "what_changes": "the bond", "here": "to *GeCl (a dimer bond)"}, {"series": "A molecule breaks one of a surface atom's bonds (the etchant: HCl; the proton's relay: none; the atom's end groups: Cl; the atom's bonds to the solid: 3; the kind of bond: one to the solid)", "what_changes": "the surface and its site, and where an atom has unlike bonds the one that breaks", "here": "Si₀.₅Ge₀.₅(100)-(2×1), with one Cl on each dimer atom; site 6; (*GeCl)(*Si)₂SiCl; bond to *GeCl (a dimer bond)"}, {"series": "A molecule breaks one of a surface atom's bonds (the etchant: HCl; the proton's relay: none; the surface: Si₀.₅Ge₀.₅(100)-(2×1), with one Cl on each dimer atom; the site: 6; the atom's end groups at first: Cl; the kind of bond: one to the solid; the earlier steps' gas: HCl)", "what_changes": "the number of earlier steps on that atom, and where an atom has unlike bonds the one that breaks", "here": "0, (*GeCl)(*Si)₂SiCl, bond to *GeCl (a dimer bond)"}, {"series": "A molecule breaks one of a surface atom's bonds (the etchant: HCl; the proton's relay: none; the surface: Si₀.₅Ge₀.₅(100)-(2×1), with one Cl on each dimer atom; the site: 6; the atom's end groups at first: Cl; the kind of bond: one to the solid; the earlier steps' gas: Cl₂)", "what_changes": "the number of earlier steps on that atom, and where an atom has unlike bonds the one that breaks", "here": "0, (*GeCl)(*Si)₂SiCl, bond to *GeCl (a dimer bond)"}, {"series": "A molecule breaks one of a surface atom's bonds (the etchant: HX; the proton's relay: none; the surface: Si₀.₅Ge₀.₅(100)-(2×1), with one X on each dimer atom; the site: atom 55, (*GeX)(*Si)₂SiX; the bond: to *GeX (a dimer bond); the atom's end groups: X; the atom's bonds to the solid: 3)", "what_changes": "the halogen X", "here": "Cl"}], "method": {"slab": "The slab was cut from the bulk crystal, with 7 atomic layers and an H-capped back. The lowest 2 layers and their H are held. For this record DFT relaxed all but the 32 held atoms of the slab's 80 (Ge₂₈Si₂₈H₁₆Cl₈), in a periodic cell of 11.07 by 11.07 Å at 90° (1.22 nm²) that is 27.5 Å high. The cell's sides and the held atoms' places were set beforehand, with our DFT code, another plane-wave PAW code.", "dft": "Plane-wave PAW DFT in VASP 6.6.1, with a cutoff of 500 eV, a 2×2 mesh of k-points shifted from Γ by 0.5 and 0.5 of a step, Gaussian smearing of 0.01 eV and a dipole correction. Each gas is one molecule in a box, at the same cutoff. The PAW datasets are VASP's Cl_h, Ge_GW, Ge_d, H_GW and Si, whose projectors are applied in real space on slabs. Of an element's two, the one with the d shell as valence is for its atoms in the bonds that the search named, those that leave, those bound to N, O or F before the step, and a gas's. Structures were converged on r²SCAN+rVV10's own forces, to 0.03 eV/Å unless a doubt says otherwise, by our optimiser, in which a learned potential only chooses the next point. A few later relaxations took BFGS steps instead. Each energy is then a single point from a fresh start, with its total moment held at a whole number. Where a closed shell on a slab had orbitals that polarise easily, or a narrow gap, a start with opposed moments was tried too, and a triplet if that won, if the gap was narrow or, in r²SCAN+rVV10, if one atom had filled and empty levels close together. A molecule with a small gap was tried at other total moments. Other methods began from r²SCAN+rVV10's moments, and on a slab kept an open shell's total. The lowest state is given, and that search can miss a lower one. The values in HSE06-D3(BJ), rev-vdW-DF2 and RPBE are such single points on r²SCAN+rVV10's structures, and not those methods' own minima or saddles. RPBE has no dispersion term, so can put a state that dispersion binds, as it does a large adsorbed molecule, far too high. Short launches in RPBE start each run, seed its spins, and print the charges of r²SCAN+rVV10's orbitals, which they then hold still. Their energies and forces, of which VASP can warn, aren't used. HSE06's exact exchange is on VASP's coarser grid (PRECFOCK = Fast), which by an estimate puts about 1% of such cases off by 0.02 to 0.05 eV, or over 10% of a small value.", "search": "Paths were searched with the potential PET-MAD (PET-MAD-S 1.6, learned from r²SCAN without spin), with D3(BJ) added. From 1 choice of reacting atoms it relaxed 100 poses with the bonds half made, tried to climb from 6 of them to saddles, and drove the bonds from 26 other starts, and found 2 paths, repeats included. 2 of the lowest paths were then tried in DFT. The record gives one that runs downhill from the gas if there is one, and otherwise the lowest, preferring those without side reactions. Each saddle has a negative curvature in DFT, and was followed down on both sides. A lower path, or another reaction altogether, may exist. Any barrier between the gas and the path's start wasn't searched for in DFT. Beside those counts, a second search from 22 new starts, with another learned potential, offered DFT one further path. The path that is given came from it. The lowest product was also sought by a second search, from new starts.", "clusters": "A value “on a cluster” is the slab's in HSE06-D3(BJ), plus the named method's less HSE06-D3(BJ)'s on H13Cl3Ge3Si6, which is cut from each structure around the reacting atoms, with H on its 12 cut bonds. A gas is its own cluster. Those runs are PySCF's, all-electron and scalar-relativistic (X2C), with density fitting and no counterpoise correction. The functionals are in x2c-TZVPPall with added diffuse functions, and the VV10 and rVV10 terms are evaluated on densities that were converged without them. Whatever the cluster leaves out, such as most of a molecule's binding by dispersion, stays the hybrid's. As a test of the cut, the change from r²SCAN+rVV10 to HSE06-D3(BJ) in the barrier differs by 0.01 eV between cluster and slab, or 1% of that value. In six steps of deposition, ωB97M-V's values on a cluster lay a mean 0.07 eV (6%) from its values on the whole slab in our DFT code, mostly binding more, and 0.19 eV (25%) for one adsorption.", "zero_point_terms": "They are harmonic, from the vibrations of 10 atoms at and around the reacting bonds, with all the others held. DFT's are from central differences of 0.03 Å, which soften the turning of an X–H, so that a free H₂'s or HF's reads up to about 200i cm⁻¹. "}, "known_errors": ["Where 17 saddles from the same search were set against experiments, mostly for small molecules on silicon and metals, r²SCAN+rVV10's energy from the gas was off by 0.38 eV on average (70% of their mean size), and too low in 16. Against seven measured activation energies of eliminations from silanes, halodisilanes and germanes in the gas, r²SCAN+rVV10 with zero-point terms was off by 0.18 eV on average (8%), and missed our mark on the changes between like reactions (0.28 eV off, or about 100% of their mean size). On those molecules ωB97M-V (7%) and CCSD(T) (5%) met our marks. The highest step of one atom's removal didn't predict the measured activation energies of eight whole etches of Si and SiO₂, and missed our mark. Three of those, all by halogens or their atoms, had a stage for which no path to a stable product was found, and the other five were off by 0.8 eV on average (about 80%). These checks, and any counts of repeated searches, are from calculations in our DFT code, another code. The quickest 26 of 28 steps that were searched afresh in both codes had the same sort of outcome, though in one a search found only a part of the path. Their r²SCAN+rVV10 barriers and other energies differed by a mean 0.018 eV (under 2%), and by at most 0.05 eV but for two reaction energies (0.13 and 0.28 eV), whose searches probably found different products. The other 2 weren't compared.", "In a random 44 steps with a whole barrier, a harder search from another seed moved that by a mean 0.04 eV (3%), and lowered no highest saddle by over 0.05 eV, but in two it found only a barrier 0.3 or 0.5 eV (5 or 48%) higher. Of eight with a partial or stray path, it lowered one by 1.05 eV (75% of those barriers' mean). Of 11 with no barrier, it gave a saddle in one. ", "Energies are electronic ones, extrapolated to no smearing, with no zero-point, thermal or entropy terms and no spin–orbit coupling. They hold for this slab and coverage, and the slab's size wasn't varied for this case."], "doubts": ["The alloy is one random arrangement, with each layer half Ge and every dimer Si–Ge, whereas Ge gathers at a real face."], "reacting_bonds": {"mechanism_searched": "The reacting Si atom gains Cl, and the Ge atom from which it parts gains H.", "site_and_mechanism": "directly", "bonds_to_form": ["Si55–Cl81", "Ge54–H82"], "bonds_to_break": ["Cl81–H82", "Si55–Ge54"]}, "outcome": "One saddle was found on the path.", "values": [{"quantity": "barrier", "definition": "The energy of the saddle less that of the path's start.", "eV": {"r²SCAN+rVV10": 1.69, "HSE06-D3(BJ)": 1.76, "rev-vdW-DF2": 1.54, "RPBE": 2.21, "ωB97M-V on a cluster": 1.89}, "agreement": "The slab's 3 methods with dispersion span 0.22 eV, or 13% of r²SCAN+rVV10's value.", "zero_point_term_to_add_eV": {"r²SCAN+rVV10": -0.07}}, {"quantity": "saddle's energy from the gas", "definition": "The energy of the saddle less that of the reactants apart. It's negative where the saddle lies below the gas's level.", "eV": {"r²SCAN+rVV10": 1.52, "HSE06-D3(BJ)": 1.58, "rev-vdW-DF2": 1.38, "RPBE": 2.25, "ωB97M-V on a cluster": 1.73}, "agreement": "The slab's 3 methods with dispersion agree on the sign, and span 0.20 eV, or 13% of r²SCAN+rVV10's value. RPBE, without dispersion, has the same sign as r²SCAN+rVV10.", "zero_point_term_to_add_eV": {"r²SCAN+rVV10": -0.04}}, {"quantity": "reverse barrier", "definition": "The energy of the saddle less that of the path's end.", "eV": {"r²SCAN+rVV10": 1.63, "HSE06-D3(BJ)": 1.68, "rev-vdW-DF2": 1.46, "RPBE": 1.43, "ωB97M-V on a cluster": 1.89}, "agreement": "The slab's 3 methods with dispersion span 0.22 eV, or 13% of r²SCAN+rVV10's value.", "zero_point_term_to_add_eV": {"r²SCAN+rVV10": -0.1}}, {"quantity": "largest rise", "definition": "Each method's own largest rise from one state to a later one, between the reactants and the products, among the states that it calculated. In r²SCAN+rVV10 it's from the path's start to the saddle.", "eV": {"r²SCAN+rVV10": 1.69, "HSE06-D3(BJ)": 1.76, "rev-vdW-DF2": 1.54, "RPBE": 2.25, "ωB97M-V on a cluster": 1.89}, "agreement": "The slab's 3 methods with dispersion span 0.22 eV, or 13% of r²SCAN+rVV10's value.", "zero_point_term_to_add_eV": {"r²SCAN+rVV10": -0.07}}, {"quantity": "adsorption energy", "definition": "The energy of the path's start less that of the reactants apart. It's negative where the gas binds, before it reacts. Only places near the reacting sites were searched.", "eV": {"r²SCAN+rVV10": -0.17, "HSE06-D3(BJ)": -0.18, "rev-vdW-DF2": -0.16, "RPBE": 0.04, "ωB97M-V on a cluster": -0.16}, "agreement": "The slab's 3 methods with dispersion agree on the sign, and span 0.02 eV, or 12% of r²SCAN+rVV10's value. RPBE, without dispersion, has the opposite sign to r²SCAN+rVV10.", "zero_point_term_to_add_eV": {"r²SCAN+rVV10": 0.03}}, {"quantity": "reaction energy", "definition": "The energy of the path's end less that of the reactants apart. It's negative where the step releases energy. The product is the minimum in which this path ends, and may not be the lowest.", "eV": {"r²SCAN+rVV10": -0.11, "HSE06-D3(BJ)": -0.1, "rev-vdW-DF2": -0.08, "RPBE": 0.82, "ωB97M-V on a cluster": -0.16}, "agreement": "The slab's 3 methods with dispersion agree on the sign, and span 0.03 eV, or 27% of r²SCAN+rVV10's value. RPBE, without dispersion, has the opposite sign to r²SCAN+rVV10.", "zero_point_term_to_add_eV": {"r²SCAN+rVV10": 0.06}}, {"quantity": "reaction energy to the lowest product found", "definition": "The same equation's energy, to the lowest product found, which was built from another form of it by exchanging the places of unlike groups on one or two atoms, and relaxed by DFT. No path to that product was calculated. This case's series take this value. Its route or site: directly. In it Ge54 is bonded to H82, Cl78, Si43 and Ge46; Si55 is bonded to Cl79, Cl81, Si47 and Si48; Cl81 is bonded to Si55; H82 is bonded to Ge54.", "eV": {"r²SCAN+rVV10": -0.48, "HSE06-D3(BJ)": -0.46, "rev-vdW-DF2": -0.43, "RPBE": 0.51}, "agreement": "The slab's 3 methods with dispersion agree on the sign, and span 0.05 eV, or 10% of r²SCAN+rVV10's value. RPBE, without dispersion, has the opposite sign to r²SCAN+rVV10."}], "rate_constants": {"about": "log₁₀ of rates in s⁻¹ over one saddle at one site, by harmonic transition-state theory. Each takes its method's energies, and r²SCAN+rVV10's quantum vibrations of the atoms that the zero-point terms cover, with those under 50 cm⁻¹ raised to that. The spread is that of the methods with dispersion. It isn't the whole error, since tunnelling, other paths, anharmonic motion and the other atoms' entropy are left out. None is given where a barrier is too low for the theory, or from a molecule that the method binds by under 3kT. They haven't been checked against measurements, and aren't rates of growth or etching.", "tables": [{"of": "From the gas over the saddle. It's for a free site and an ideal gas at 1 Torr, and holds while adsorbed molecules mostly desorb again. None is given where they would mostly fill the site.", "rates": [{"celsius": 25, "log10_per_second": {"r²SCAN+rVV10": -22.1, "HSE06-D3(BJ)": -23.2, "rev-vdW-DF2": -19.8, "RPBE": -34.5, "ωB97M-V on a cluster": -25.8}, "spread_in_decades": 6.0}, {"celsius": 250, "log10_per_second": {"r²SCAN+rVV10": -11.3, "HSE06-D3(BJ)": -12.0, "rev-vdW-DF2": -10.0, "RPBE": -18.4, "ωB97M-V on a cluster": -13.4}, "spread_in_decades": 3.4}, {"celsius": 600, "log10_per_second": {"r²SCAN+rVV10": -5.5, "HSE06-D3(BJ)": -5.8, "rev-vdW-DF2": -4.7, "RPBE": -9.7, "ωB97M-V on a cluster": -6.7}, "spread_in_decades": 2.0}]}, {"of": "From the path's start over the saddle. The molecule can desorb instead, so this doesn't rank gases by how readily they react.", "rates": [{"celsius": 25, "log10_per_second": {"r²SCAN+rVV10": -15.5, "HSE06-D3(BJ)": -16.8, "rev-vdW-DF2": -13.0, "RPBE": null, "ωB97M-V on a cluster": -18.9}, "spread_in_decades": 5.9}, {"celsius": 250, "log10_per_second": {"r²SCAN+rVV10": -3.8, "HSE06-D3(BJ)": -4.6, "rev-vdW-DF2": null, "RPBE": null, "ωB97M-V on a cluster": null}}]}, {"of": "Backwards from the path's end over the saddle.", "rates": [{"celsius": 25, "log10_per_second": {"r²SCAN+rVV10": -12.8, "HSE06-D3(BJ)": -13.7, "rev-vdW-DF2": -9.9, "RPBE": -9.5, "ωB97M-V on a cluster": -17.3}, "spread_in_decades": 7.4}, {"celsius": 250, "log10_per_second": {"r²SCAN+rVV10": -1.4, "HSE06-D3(BJ)": -1.9, "rev-vdW-DF2": 0.3, "RPBE": 0.5, "ωB97M-V on a cluster": -3.9}, "spread_in_decades": 4.2}, {"celsius": 600, "log10_per_second": {"r²SCAN+rVV10": 4.7, "HSE06-D3(BJ)": 4.4, "rev-vdW-DF2": 5.7, "RPBE": 5.9, "ωB97M-V on a cluster": 3.2}, "spread_in_decades": 2.5}]}]}, "states": {"about": "All of these are r²SCAN+rVV10's, unless a key names another method. An atom's number is its place in the cell, and a bonded neighbour is any atom within about 1.3 times the sum of the covalent radii, which at a saddle can be a mere contact. Energies count from the surface before the step, with any arriving gas far away. An imaginary wavenumber is from DFT's curvature along a direction that the optimiser's model gave, so its size is roughly a lower limit. Stiff vibrations are the harmonic ones above 1300 cm⁻¹, of the atoms around the reacting bonds alone. A slab's gap and edges are those of the whole thin slab at its k-points, surface states and underside included, so they aren't the material's own. Those points omit Γ, so they can overstate even the slab's gap, and serve only to compare states. Where a molecule has no bound empty level, its LUMO is a state of its box. The dipole is the whole cell's, and is positive where its positive end is on top. Bader's charges are left out where their basins were doubtful, and on a slab with covalent bonds between like atoms, where their signs can mislead. Hirshfeld's are on another scale, and are usually several times smaller. ", "in_order": [{"state": "the surface before the step", "is": "a minimum", "lengths_Å": {"Si55–Ge54": 2.47}, "bonded_neighbours_Å": {"Ge54": "Cl78 2.16, Si43 2.41, Si55 2.47, Ge46 2.44", "Si55": "Cl79 2.05, Si47 2.34, Si48 2.36, Ge54 2.47"}, "hirshfeld_charges_e": {"Ge54": 0.1, "Si55": 0.1}, "gap_eV": {"r²SCAN+rVV10": 1.48, "HSE06-D3(BJ)": 1.89}, "band_edges_from_the_vacuum_eV": {"r²SCAN+rVV10": {"highest_filled": -6.3, "lowest_empty": -4.82}, "HSE06-D3(BJ)": {"highest_filled": -6.56, "lowest_empty": -4.67}}, "dipole_e_Å": -0.9}, {"state": "the arriving gas", "is": "a molecule of HCl", "lengths_Å": {"Cl81–H82": 1.28}, "stiff_vibrations_per_cm": [2979], "bonded_neighbours_Å": {"Cl81": "H82 1.28", "H82": "Cl81 1.28"}, "hirshfeld_charges_e": {"Cl81": -0.11, "H82": 0.11}, "homo_lumo_gap_eV": {"r²SCAN+rVV10": 7.79, "HSE06-D3(BJ)": 8.3}}, {"state": "the path's start", "is": "a minimum", "energy_eV": -0.17, "lengths_Å": {"Si55–Cl81": 5.18, "Ge54–H82": 3.94, "Cl81–H82": 1.28, "Si55–Ge54": 2.47}, "stiff_vibrations_per_cm": [2864], "bonded_neighbours_Å": {"Ge54": "Cl78 2.18, Si43 2.40, Si55 2.47, Ge46 2.44", "Si55": "Cl79 2.05, Si47 2.35, Si48 2.36, Ge54 2.47", "Cl81": "H82 1.28", "H82": "Cl81 1.28"}, "hirshfeld_charges_e": {"Ge54": 0.1, "Si55": 0.1, "Cl81": -0.13, "H82": 0.06}, "gap_eV": {"r²SCAN+rVV10": 1.48, "HSE06-D3(BJ)": 1.89}, "dipole_e_Å": -1.1}, {"state": "the saddle", "is": "a saddle", "energy_eV": 1.52, "lengths_Å": {"Si55–Cl81": 2.32, "Ge54–H82": 1.96, "Cl81–H82": 1.42, "Si55–Ge54": 3.0}, "angles_deg": {"H82–Cl81–Si55": 73, "Ge54–Si55–Cl81": 76, "Cl81–H82–Ge54": 159, "Si55–Ge54–H82": 51}, "imaginary_wavenumber_per_cm": 775, "stiff_vibrations_per_cm": [1472], "bonded_neighbours_Å": {"Ge54": "H82 1.96, Cl78 2.23, Si43 2.38, Ge46 2.42", "Si55": "Cl79 2.11, Cl81 2.32, Si47 2.35, Si48 2.36", "Cl81": "H82 1.42, Si55 2.32", "H82": "Cl81 1.42, Ge54 1.96"}, "hirshfeld_charges_e": {"Ge54": 0.05, "Si55": 0.15, "Cl81": 0.09, "H82": 0.03}, "gap_eV": {"r²SCAN+rVV10": 1.37, "HSE06-D3(BJ)": 1.8}, "dipole_e_Å": -0.75}, {"state": "the path's end", "is": "a minimum", "energy_eV": -0.11, "lengths_Å": {"Si55–Cl81": 2.05, "Ge54–H82": 1.57, "Cl81–H82": 2.52, "Si55–Ge54": 3.59}, "stiff_vibrations_per_cm": [1887], "bonded_neighbours_Å": {"Ge54": "H82 1.57, Cl78 2.14, Si43 2.37, Ge46 2.40", "Si55": "Cl81 2.05, Cl79 2.07, Si47 2.36, Si48 2.38", "Cl81": "Si55 2.05", "H82": "Ge54 1.57"}, "hirshfeld_charges_e": {"Ge54": 0.15, "Si55": 0.17, "Cl81": -0.07, "H82": -0.09}, "gap_eV": {"r²SCAN+rVV10": 1.53, "HSE06-D3(BJ)": 1.94}, "dipole_e_Å": -0.9}]}, "structures": {"about": "Positions in Å of the reacting groups and the atoms that hold them, with the vacuum along +z. The minima and saddles are r²SCAN+rVV10's. The slab is periodic in its plane, so two bonded atoms may be printed a cell apart.", "the path's start": "Si43 4.11 9.77 13.85; Ge46 1.29 6.96 13.92; Si47 -1.30 9.63 13.91; Si48 1.43 12.36 13.83; Ge54 2.25 8.88 15.08; Si55 0.48 10.61 15.09; Cl78 2.77 8.40 17.14; Cl79 0.01 11.10 17.02; Cl81 0.06 8.37 19.74; H82 0.88 8.45 18.75", "the saddle": "Si43 4.12 9.75 13.82; Ge46 1.31 6.94 13.90; Si47 -1.30 9.58 13.92; Si48 1.48 12.35 13.83; Ge54 2.31 8.82 15.06; Si55 0.17 10.92 15.17; Cl78 3.17 7.99 16.94; Cl79 -1.18 12.37 15.89; Cl81 0.57 10.42 17.40; H82 1.45 9.60 16.63", "the path's end": "Si43 4.21 9.77 13.80; Ge46 1.28 6.84 13.86; Si47 -1.29 9.64 13.97; Si48 1.43 12.35 13.89; Ge54 2.58 8.52 14.98; Si55 0.04 11.05 15.32; Cl78 3.01 8.10 17.03; Cl79 -1.31 12.49 15.94; Cl81 0.65 10.46 17.19; H82 1.46 9.63 14.97"}, "run_times": ["search for the step's paths with the learned potential PET-MAD and D3(BJ) (82 atoms): 1,504 s on 16 vCPUs (AMD EPYC).", "starts for a second search with the learned potential PET-MAD and D3(BJ) (82 atoms): 206 s on 8 vCPUs (AMD EPYC).", "searches for saddles and their ends with a learned potential, and not DFT (82 atoms): 86 s on one shared H100.", "single points on a second search's paths with the learned potential PET-MAD and D3(BJ) (82 atoms): 22 s on 4 vCPUs (AMD EPYC).", "search for the lowest product with the learned potential PET-MAD and D3(BJ) (82 atoms): 207 s on 16 vCPUs (AMD EPYC).", "first guesses at the step's saddles with the learned potential PET-MAD and D3(BJ) (82 atoms): 316 s on 16 vCPUs (AMD EPYC).", "relaxations with a learned potential, and not DFT (82 atoms): 19 s on one shared H100.", "checks of the proposed structures with the learned potential PET-MAD and D3(BJ) (82 atoms): 22 s on 8 vCPUs (AMD EPYC).", "single points of a molecule or a capped cluster in HSE06-D3(BJ), ωB97M-V, r²SCAN+rVV10, in a triple-zeta basis, in PySCF, 4 runs (23 to 25 atoms): 306 to 365 s each on 16 vCPUs (AMD EPYC, Intel Xeon).", "single points of a molecule or a capped cluster in HSE06-D3(BJ), ωB97M-V, r²SCAN+rVV10, in a triple-zeta basis, in PySCF (2 atoms): 6 s on 8 vCPUs (AMD EPYC)."]}